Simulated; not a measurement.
{"material": "amorphous Si₈₁Al₁₀B₉ oxynitride with 75% N", "nominal_atomic_percent": {"Al": 4.19, "B": 3.77, "N": 43.56, "O": 14.52, "Si": 33.96}, "how_its_cells_were_made": "The learned potential PET-MAD-S 1.6 cooled 6 melts of about 99 atoms (starting temperature 4000 to 4400 K) at 110 to 120 K/ps, with its pressure corrected to DFT's, to 45% of their starting temperature, and then to 300 K in a few ps. VASP, in r²SCAN+rVV10 without spin, then relaxed each glass's atoms and volume at 0 K. Springs kept the hot anions from pairing. So fast a quench leaves more disorder than a real glass has, and the composition may really crystallise or unmix.", "caution": "Some of these results are doubtful; see the notes after them.", "cell": "Number 1 of 6. One cell's values scatter about the glass's.", "atoms_in_the_cell": {"Al": 4, "B": 4, "N": 44, "O": 14, "Si": 34}, "structure": {"method": "A learned potential's quench, last relaxed in r²SCAN+rVV10 by our DFT code.", "cubic_cell_side_angstrom": 10.383, "positions_angstrom": {"Al": [[7.61, 9.06, 5.32], [3.19, 0.91, 9.58], [8.96, 6.28, 9.94], [10.1, 7.11, 4.37]], "B": [[8.6, 0.13, 6.84], [9.63, 8.69, 0.03], [2.16, 1.32, 1.62], [3.67, 8.47, 2.35]], "N": [[8.87, 6.57, 5.7], [9.68, 5.4, 3.55], [0.69, 8.7, 0.03], [5.98, 9.91, 5.0], [7.46, 3.05, 9.03], [3.17, 4.57, 1.66], [8.83, 4.24, 0.76], [0.68, 4.59, 6.39], [2.06, 2.98, 4.3], [4.5, 0.89, 8.31], [4.8, 3.88, 3.72], [7.3, 0.3, 9.22], [6.2, 2.16, 6.56], [0.62, 8.47, 2.95], [1.8, 0.52, 2.57], [3.23, 5.77, 6.86], [2.76, 7.41, 1.72], [8.32, 0.57, 5.44], [7.96, 9.25, 7.1], [8.01, 4.35, 6.46], [5.3, 4.39, 8.23], [3.43, 9.03, 3.66], [3.7, 8.45, 6.23], [7.12, 5.67, 9.87], [9.29, 0.99, 7.77], [9.95, 5.63, 8.48], [4.47, 6.57, 10.18], [5.8, 8.86, 9.27], [9.36, 0.65, 2.9], [3.82, 0.86, 5.55], [1.04, 1.9, 6.33], [8.7, 8.12, 9.54], [0.17, 2.97, 8.92], [6.94, 0.29, 1.73], [10.3, 6.47, 1.06], [0.73, 3.76, 1.25], [1.58, 0.52, 8.75], [2.4, 4.38, 9.13], [7.08, 2.16, 3.88], [9.19, 1.54, 0.22], [2.58, 2.04, 0.54], [1.21, 7.18, 5.44], [3.48, 2.98, 6.82], [4.67, 8.97, 1.5]], "O": [[4.82, 0.73, 0.22], [1.38, 8.46, 7.71], [9.62, 2.91, 4.48], [9.08, 9.3, 1.25], [1.44, 9.75, 5.22], [4.78, 1.45, 2.63], [7.06, 5.21, 3.78], [5.04, 6.28, 2.51], [6.31, 3.42, 1.35], [3.18, 9.16, 9.67], [8.7, 8.5, 3.98], [5.24, 6.44, 5.13], [2.62, 5.42, 4.22], [5.61, 6.88, 7.67]], "Si": [[0.61, 3.17, 5.29], [3.86, 6.11, 1.37], [7.49, 9.01, 8.76], [2.27, 3.73, 0.47], [4.47, 6.92, 6.5], [5.35, 0.2, 1.7], [8.34, 5.22, 4.74], [8.34, 1.57, 9.07], [1.96, 5.73, 5.71], [9.28, 5.48, 6.93], [9.98, 5.01, 1.88], [9.54, 9.36, 2.87], [1.62, 9.25, 9.09], [5.82, 2.74, 2.81], [1.83, 9.62, 3.61], [1.1, 7.66, 1.38], [8.71, 1.62, 4.11], [4.54, 8.31, 10.24], [7.26, 4.06, 0.11], [4.6, 1.7, 6.9], [6.79, 3.55, 7.48], [5.66, 0.2, 9.27], [4.29, 9.64, 5.07], [1.94, 8.48, 6.19], [0.51, 1.53, 7.93], [3.63, 4.35, 7.81], [0.8, 4.45, 8.34], [3.1, 4.08, 3.42], [2.62, 2.04, 5.65], [6.64, 1.14, 5.23], [5.47, 5.48, 3.84], [8.45, 0.58, 1.4], [5.67, 5.92, 9.03], [9.98, 3.04, 0.2]]}}, "density": {"method": "The volume that VASP's r²SCAN+rVV10 gave after the learned potential's quench.", "known_error": "It was 4% from the measured density (root mean square) in 45 oxide glasses and dense films.", "g_per_cm3": 2.89}, "thermal_conductivity": {"method": "Calculated by the harmonic theory of Allen and Feldman, in r²SCAN+rVV10 without spin, by our plane-wave PAW DFT code. That relaxed the cell's atoms again at its volume, to 0.003 eV/Å, and found its force constants by perturbation theory, at 500 eV and Γ. They were interpolated to 4×4×4 wavevectors, with the long-ranged forces of the Born charges. A mode's diffusivity sums its couplings to the others by the heat flux, and we gave that sum's delta function a Gaussian's standard deviation of 1.8 meV, which is four spacings of the lower half of the modes. The modes have Bose–Einstein statistics, and the structure is frozen at every temperature. Anharmonicity, the long free paths of sound waves, any electrons' heat and a film's interfaces are left out.", "known_error": "It usually reads low, and it failed its check on films. For about 55 bulk oxide glasses at room temperature, it gave a median 0.8 of the measured value, and 0.65 to 1.1 for eight in ten. About a quarter of those were measured as diffusivities, which we multiplied by our own heat capacities. For 19 oxide and nitride films the median was 0.8 too, but that range was 0.5 to 1.6, and it predicted the changes between one laboratory's films no better than assuming none. In–Zn and In–Ga–Zn oxides read 0.45 to 0.75, and no oxide of Hf or Zr could be checked. Other temperatures are nearly unchecked, and the cold values can be much lower still, as Si₃N₄'s was at 100 K.", "cautions": ["Some of these results are doubtful; see the notes after them."], "at_300_k_w_per_m_k": 1.31, "along_x_y_and_z_at_300_k_w_per_m_k": [1.38, 1.17, 1.38], "by_temperature_w_per_m_k": {"100 K": 0.495, "150 K": 0.791, "200 K": 1.02, "250 K": 1.19, "300 K": 1.31, "400 K": 1.48, "500 K": 1.59, "600 K": 1.65}, "notes_on_the_results": {"cautions": ["In this cell, halving or doubling the Gaussian changes the value at 100 K by 15%."]}}, "dielectric_response": {"method": "Perturbation theory in r²SCAN+rVV10 by our DFT code, on a shifted 2×2×2 mesh, with the ions' part from the harmonic modes at Γ. One soft mode can dominate that part in a cell.", "known_error": "These weren't themselves checked against measurements. In 356 oxide cells both constants were a median 2% above those of a method in VASP, whose static constant erred by about 25% against measured oxides. That one was 1.6 to 1.8 times too high for five of nine films with much La or Zr, and only 0.4 to 0.6 of the four highest measured constants, those of Nb₂O₅, SrTa₂O₆, LaLuO₃ and a bismuth borate.", "electronic_dielectric_constant": 3.66, "static_dielectric_constant": 7.65, "mean_born_charges_e": {"Al": 2.89, "B": 2.07, "N": -2.35, "O": -2.0, "Si": 3.28}}, "notes_on_the_results": {"caution": ["In this cell, as last relaxed in r²SCAN+rVV10 by our DFT code, boron has only two neighbours within 2 Å at 1 of 4 sites. The learned potential's fast quench often leaves such atoms, which a real glass needn't have. In r²SCAN+rVV10, cells with them typically have a harmonic mode at 1,800 to 2,100 cm⁻¹, which cells without them lack."]}, "run_times": ["r²SCAN+rVV10 relaxation, perturbation theory with a field and Allen–Feldman sums in our DFT code (100 atoms): 330 s on 16 vCPUs (AMD EPYC)."]}